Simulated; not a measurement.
{"material": "amorphous Si₀.₆Al₀.₄O₁.₈ on monolayer MoS₂", "family": "amorphous insulators on monolayer channels", "design": {"channel": "MoS2", "host": "Si", "guest": "Al", "share": 0.4, "nitrogen": 0}, "what": "one periodic stack of amorphous Si₀.₆Al₀.₄O₁.₈ and monolayer MoS₂, with two interfaces", "formula": "Al18Mo12H8O85S24Si27", "method": "A stack is periodic, with one perfect trigonal prismatic sheet of 12 formula units between the two faces of a film of the insulator. The film was melted and quenched alone by the learned potential PET-MAD, with every mass set to 25 u, and four hydrogens on each face, which extra anions balance (two H₂O in an oxide). Restraints kept it within 21 Å, the anions apart, and each hydrogen on an anion near its face. That potential, with D3's dispersion, laid the sheet on the film and set the stack's height. Then r²SCAN+rVV10 relaxed its atoms for up to about eight steps at Γ, and r²SCAN at one other k-point lined up the sheet and the film's middle by the potentials at their atoms. The insulator's edges are medians over 6 cells of the glass alone, which PET-MAD quenched and r²SCAN relaxed. They are from PBE0 with 1/ε∞ of exact exchange, in one snapshot of PET-MAD's zero-point and 300 K vibrations. The sheet is cut from the 2H crystal, as r²SCAN+rVV10 relaxes that. Its edges are the free sheet's in HSE06, each moved as spin–orbit coupling moves r²SCAN's. The code is our DFT code, but for the crystal, the spin–orbit shifts and the glass's ε∞, which are VASP's.", "check_against_measurements": {"summary": "This method failed its check, against 20 barriers for holes by photoemission on MoS₂ and WS₂ of one or more layers. A change of insulator was 1.31 eV off (root mean square), where 0.5 was allowed and predicting no change gives 1.28. The values were 1.0 eV off, and the worst, one each of TiO₂ and ZnO, 2.5 eV. Three changes of channel on silica were 0.95 eV off, against 0.57. Six conduction edges by internal photoemission were from 0.4 eV too low to 1.4 eV too high. These figures are from before hydrogen was tethered to the anions in the melt. The channel's gap, which the barrier for electrons subtracts, is unchecked, as are the density, the permittivity and the bonds.", "properties": {}}, "caveats": ["The barriers rest on the dipoles of the film's faces, which the potential and the assumed amount of hydrogen set, and the standard errors leave that out. The potential feels no long-range field, and nothing keeps a film unpolarised. So a stack's barriers are for the film's middle, between faces whose own can differ by 2 eV. An insulator that is grown on a sheet may meet it quite differently, and its screening of the sheet's gap isn't included.", "A stack has a gap if r²SCAN gives it over 0.3 eV at its one k-point. The others are averaged in, and the mean is unsound if they are the majority.", "By our own rule, a cell is partly crystallised if its cations' strongest Bragg peak is over half a perfect crystal's. Glassy ones have 0.15 to 0.4 of it, and some lie between.", "The hybrid's gaps of these glasses can miss those of real films by about 2 eV either way. Silica's is 9.9 eV against a measured 8.9 (Afanas'ev and Stesmans, 2000).", "The quick quench leaves defects in some films, such as molecules of water, or silicon with under four anions."], "against_photoemission": "This very pair wasn't compared. In the check's SiO₂ on monolayer MoS₂, the insulator's conduction edge over the channel's valence edge is 1.41 eV above one group's measured value. In the check's SiO₂ on multilayer MoS₂, the insulator's conduction edge over the channel's valence edge is 0.97 eV above one group's measured value. This design may miss by another amount.", "this_stack": {"electron_barrier_ev": 2.59, "hole_barrier_ev": 4.031, "r2scan_gap_at_one_k_point_ev": 2.116}, "mean_of_all_stacks": {"electron_barrier_ev": 2.499, "hole_barrier_ev": 4.121, "percent_with_a_gap": 100.0}, "partly_crystallised": false, "strongest_bragg_peak_of_the_cations": 0.189, "closest_pair_across_without_hydrogen": {"atoms": "S–O", "angstrom": 2.91}, "hydrogens_on_no_anion": 0, "oxygens_with_two_or_more_hydrogens": 1, "silicons_with_under_four_anions": 0, "quench_ps": 13.8, "structure_from_learned_potential": {"lattice_angstrom": [[11.0, 0.0, 0.0], [-5.5, 9.526, 0.0], [0.0, 0.0, 26.188]], "sites_fractional": [["Mo", 0.177, 0.6734, 0.0434], ["S", 0.8427, 0.3401, 0.9845], ["S", 0.8444, 0.3411, 0.1031], ["Mo", 0.344, 0.0076, 0.0433], ["S", 0.0106, 0.6731, 0.9842], ["S", 0.0109, 0.6735, 0.1027], ["Mo", 0.177, 0.1744, 0.0429], ["S", 0.8436, 0.8398, 0.9848], ["S", 0.8445, 0.8415, 0.1029], ["Mo", 0.343, 0.5069, 0.0434], ["S", 0.0094, 0.1739, 0.9838], ["S", 0.0106, 0.1746, 0.1026], ["Mo", 0.5098, 0.8404, 0.0438], ["S", 0.1769, 0.5072, 0.984], ["S", 0.1766, 0.5071, 0.1027], ["Mo", 0.5089, 0.3405, 0.0443], ["S", 0.1773, 0.0071, 0.9835], ["S", 0.1773, 0.0076, 0.1017], ["Mo", 0.6758, 0.6734, 0.0442], ["S", 0.3444, 0.3415, 0.984], ["S", 0.3419, 0.3407, 0.1029], ["Mo", 0.8435, 0.008, 0.0436], ["S", 0.5103, 0.674, 0.9844], ["S", 0.5087, 0.6733, 0.1033], ["Mo", 0.6765, 0.1747, 0.0442], ["S", 0.3439, 0.8409, 0.9844], ["S", 0.3428, 0.8405, 0.1029], ["Mo", 0.8432, 0.5067, 0.0437], ["S", 0.5109, 0.1759, 0.9848], ["S", 0.5091, 0.174, 0.1034], ["Mo", 0.0111, 0.8399, 0.0432], ["S", 0.6749, 0.507, 0.9853], ["S", 0.6766, 0.5073, 0.1034], ["Mo", 0.0101, 0.3406, 0.0434], ["S", 0.676, 0.0086, 0.9849], ["S", 0.6769, 0.0076, 0.1032], ["O", 0.7482, 0.0511, 0.2824], ["O", 0.4216, 0.9058, 0.6062], ["Si", 0.2967, 0.3463, 0.5525], ["Al", 0.9264, 0.0343, 0.4827], ["Si", 0.1712, 0.5207, 0.5733], ["Si", 0.4294, 0.88, 0.3827], ["Si", 0.0296, 0.5508, 0.7858], ["Si", 0.6466, 0.7664, 0.6512], ["O", 0.0634, 0.8882, 0.3756], ["O", 0.0636, 0.857, 0.2079], ["O", 0.2246, 0.1763, 0.5585], ["Si", 0.9457, 0.9327, 0.6891], ["Al", 0.426, 0.7828, 0.7335], ["O", 0.4257, 0.6631, 0.7822], ["Si", 0.6993, 0.573, 0.3983], ["O", 0.1899, 0.0135, 0.2856], ["Al", 0.8397, 0.7005, 0.7752], ["O", 0.3198, 0.4756, 0.8506], ["O", 0.366, 0.2651, 0.8527], ["Si", 0.6132, 0.9947, 0.4827], ["O", 0.6753, 0.1157, 0.7847], ["O", 0.462, 0.1621, 0.7671], ["O", 0.0412, 0.7451, 0.4653], ["O", 0.1663, 0.2572, 0.7922], ["O", 0.7493, 0.4701, 0.3715], ["Si", 0.0385, 0.3416, 0.3359], ["O", 0.6103, 0.4288, 0.5694], ["Si", 0.3205, 0.352, 0.8165], ["O", 0.5528, 0.3776, 0.6698], ["Al", 0.0096, 0.5696, 0.4778], ["O", 0.1323, 0.0006, 0.7967], ["Si", 0.3256, 0.6198, 0.8336], ["O", 0.6824, 0.5598, 0.7529], ["O", 0.5457, 0.9623, 0.4257], ["O", 0.7982, 0.8991, 0.6631], ["Si", 0.6912, 0.2831, 0.4653], ["O", 0.7336, 0.2493, 0.4109], ["O", 0.6469, 0.6256, 0.6353], ["Si", 0.1593, 0.8983, 0.63], ["O", 0.2531, 0.4556, 0.4321], ["O", 0.1886, 0.9222, 0.5692], ["O", 0.3953, 0.402, 0.5037], ["Si", 0.1017, 0.0052, 0.2356], ["O", 0.2972, 0.9149, 0.3858], ["O", 0.0142, 0.0771, 0.7217], ["O", 0.7082, 0.7752, 0.7904], ["Si", 0.4581, 0.8065, 0.5734], ["O", 0.2278, 0.0236, 0.4776], ["O", 0.5304, 0.049, 0.2378], ["Si", 0.5462, 0.4627, 0.6186], ["O", 0.3897, 0.7447, 0.8742], ["O", 0.5856, 0.1656, 0.6363], ["O", 0.8946, 0.7973, 0.8442], ["O", 0.411, 0.8936, 0.7876], ["Al", 0.5595, 0.6263, 0.7599], ["O", 0.1825, 0.4905, 0.3393], ["O", 0.7619, 0.0063, 0.4883], ["O", 0.0631, 0.5637, 0.5421], ["O", 0.3017, 0.9939, 0.6627], ["O", 0.0149, 0.2352, 0.2894], ["Al", 0.362, 0.8849, 0.858], ["Al", 0.5679, 0.3742, 0.7409], ["Si", 0.0611, 0.0925, 0.7813], ["O", 0.4377, 0.4237, 0.7688], ["O", 0.9122, 0.3763, 0.3353], ["O", 0.7103, 0.3372, 0.7265], ["Si", 0.5185, 0.048, 0.7631], ["Al", 0.951, 0.5944, 0.5901], ["O", 0.9251, 0.8067, 0.7245], ["O", 0.3268, 0.6528, 0.5671], ["O", 0.1782, 0.5981, 0.8125], ["O", 0.6331, 0.1461, 0.5003], ["Al", 0.1846, 0.8919, 0.3274], ["Al", 0.468, 0.1937, 0.8381], ["O", 0.1721, 0.3859, 0.5506], ["O", 0.723, 0.883, 0.885], ["O", 0.4988, 0.8688, 0.5168], ["O", 0.988, 0.6757, 0.7958], ["O", 0.5509, 0.7277, 0.7037], ["O", 0.5345, 0.5007, 0.4], ["O", 0.9508, 0.9983, 0.2461], ["O", 0.1919, 0.8407, 0.8702], ["O", 0.7824, 0.7174, 0.3655], ["O", 0.0784, 0.7237, 0.6352], ["O", 0.915, 0.4087, 0.814], ["O", 0.648, 0.218, 0.3171], ["Si", 0.7599, 0.3323, 0.357], ["Si", 0.1614, 0.2831, 0.4263], ["Al", 0.9055, 0.7709, 0.4915], ["O", 0.5817, 0.3425, 0.4675], ["O", 0.8968, 0.9869, 0.3431], ["O", 0.5867, 0.8074, 0.6025], ["O", 0.8166, 0.516, 0.8879], ["Al", 0.708, 0.496, 0.5145], ["Si", 0.2248, 0.5603, 0.3966], ["O", 0.0952, 0.5614, 0.4249], ["Si", 0.9064, 0.8735, 0.3781], ["Al", 0.7578, 0.297, 0.7856], ["O", 0.4989, 0.9394, 0.3276], ["O", 0.6423, 0.3399, 0.8245], ["Si", 0.1634, 0.0255, 0.5323], ["Al", 0.1676, 0.8969, 0.4316], ["O", 0.9169, 0.0382, 0.8153], ["Si", 0.9019, 0.0677, 0.2899], ["O", 0.3857, 0.4188, 0.6051], ["O", 0.1593, 0.7351, 0.3074], ["O", 0.5125, 0.9777, 0.7054], ["O", 0.0179, 0.5237, 0.7262], ["Al", 0.4349, 0.3662, 0.4434], ["Si", 0.8071, 0.8823, 0.835], ["Al", 0.0762, 0.846, 0.8304], ["O", 0.1095, 0.4943, 0.629], ["O", 0.9863, 0.9438, 0.5256], ["O", 0.836, 0.4563, 0.6255], ["Si", 0.6104, 0.067, 0.2916], ["O", 0.8267, 0.4283, 0.4888], ["O", 0.4727, 0.0613, 0.8691], ["O", 0.1923, 0.1461, 0.2014], ["O", 0.8657, 0.6485, 0.5441], ["O", 0.0372, 0.2524, 0.3854], ["O", 0.7514, 0.6204, 0.4601], ["O", 0.2892, 0.7224, 0.6943], ["O", 0.0702, 0.1941, 0.4746], ["O", 0.3622, 0.7144, 0.3912], ["O", 0.2803, 0.244, 0.4124], ["Al", 0.1244, 0.6107, 0.6758], ["Si", 0.458, 0.0171, 0.6509], ["Al", 0.6958, 0.334, 0.6585], ["O", 0.8991, 0.8952, 0.4395], ["O", 0.0499, 0.9498, 0.6428], ["H", 0.9911, 0.821, 0.1824], ["H", 0.5866, 0.0851, 0.2075], ["H", 0.1378, 0.7034, 0.2727], ["H", 0.2919, 0.1827, 0.2015], ["H", 0.6983, 0.4152, 0.8503], ["H", 0.8864, 0.4969, 0.8729], ["H", 0.668, 0.9288, 0.8836], ["H", 0.8531, 0.6161, 0.8851]]}, "structure_after_r2scan": {"lattice_angstrom": [[11.0, 0.0, 0.0], [-5.5, 9.526, 0.0], [0.0, 0.0, 26.188]], "sites_fractional": [["Mo", 0.1785, 0.7019, 0.0393], ["S", 0.8441, 0.368, 0.9804], ["S", 0.845, 0.3685, 0.0996], ["Mo", 0.3454, 0.0357, 0.0391], ["S", 0.0105, 0.7009, 0.98], ["S", 0.0117, 0.7012, 0.099], ["Mo", 0.178, 0.2019, 0.0395], ["S", 0.8451, 0.8683, 0.9811], ["S", 0.847, 0.8699, 0.1001], ["Mo", 0.3446, 0.5352, 0.0403], ["S", 0.011, 0.2015, 0.98], ["S", 0.0122, 0.2024, 0.0995], ["Mo", 0.5117, 0.8688, 0.0401], ["S", 0.1786, 0.5349, 0.9799], ["S", 0.1776, 0.5356, 0.0993], ["Mo", 0.5107, 0.3686, 0.0408], ["S", 0.1781, 0.0353, 0.9793], ["S", 0.1792, 0.0354, 0.0982], ["Mo", 0.6783, 0.7025, 0.0412], ["S", 0.3453, 0.3693, 0.9805], ["S", 0.3432, 0.3678, 0.0999], ["Mo", 0.8453, 0.0357, 0.0402], ["S", 0.5122, 0.7013, 0.9812], ["S", 0.5106, 0.7022, 0.1003], ["Mo", 0.6779, 0.202, 0.0402], ["S", 0.3464, 0.8692, 0.98], ["S", 0.3442, 0.8689, 0.0991], ["Mo", 0.844, 0.5348, 0.04], ["S", 0.5127, 0.2045, 0.9803], ["S", 0.5105, 0.2008, 0.0998], ["Mo", 0.0122, 0.8685, 0.0396], ["S", 0.6759, 0.5362, 0.9817], ["S", 0.6782, 0.535, 0.1004], ["Mo", 0.0115, 0.3685, 0.0398], ["S", 0.6784, 0.0357, 0.9805], ["S", 0.6781, 0.0355, 0.0999], ["O", 0.7507, 0.0413, 0.2842], ["O", 0.4271, 0.9015, 0.6065], ["Si", 0.297, 0.339, 0.5541], ["Al", 0.9272, 0.0257, 0.4842], ["Si", 0.1707, 0.513, 0.5752], ["Si", 0.431, 0.8726, 0.3835], ["Si", 0.0278, 0.5462, 0.7879], ["Si", 0.6472, 0.7579, 0.6508], ["O", 0.0637, 0.8768, 0.377], ["O", 0.0885, 0.8686, 0.2094], ["O", 0.225, 0.1689, 0.5598], ["Si", 0.9444, 0.9252, 0.6901], ["Al", 0.4277, 0.7775, 0.7333], ["O", 0.4231, 0.6548, 0.7812], ["Si", 0.6995, 0.5638, 0.3997], ["O", 0.1967, 0.0174, 0.2898], ["Al", 0.8367, 0.6937, 0.776], ["O", 0.319, 0.4704, 0.8505], ["O", 0.3602, 0.2565, 0.8526], ["Si", 0.6138, 0.9855, 0.4834], ["O", 0.675, 0.1107, 0.7851], ["O", 0.4594, 0.1543, 0.7665], ["O", 0.0429, 0.7373, 0.4675], ["O", 0.1598, 0.2505, 0.7931], ["O", 0.7473, 0.4598, 0.3725], ["Si", 0.0391, 0.3339, 0.3377], ["O", 0.6093, 0.4186, 0.5704], ["Si", 0.3156, 0.3441, 0.8166], ["O", 0.5528, 0.3698, 0.6711], ["Al", 0.0102, 0.5614, 0.4796], ["O", 0.1261, 0.9941, 0.7984], ["Si", 0.3256, 0.6143, 0.8332], ["O", 0.6802, 0.5519, 0.7538], ["O", 0.5485, 0.9553, 0.4261], ["O", 0.7986, 0.8913, 0.6623], ["Si", 0.692, 0.2742, 0.4669], ["O", 0.7365, 0.2418, 0.4127], ["O", 0.6487, 0.6172, 0.6354], ["Si", 0.1605, 0.8921, 0.6314], ["O", 0.252, 0.4486, 0.4341], ["O", 0.1896, 0.9151, 0.5705], ["O", 0.3957, 0.3949, 0.5051], ["Si", 0.1144, 0.0113, 0.2381], ["O", 0.2994, 0.9082, 0.3872], ["O", 0.007, 0.0678, 0.7235], ["O", 0.7036, 0.7669, 0.7896], ["Si", 0.4587, 0.7988, 0.5738], ["O", 0.2276, 0.0157, 0.4786], ["O", 0.5405, 0.0524, 0.2384], ["Si", 0.5465, 0.4536, 0.6198], ["O", 0.3958, 0.7419, 0.8731], ["O", 0.5873, 0.1608, 0.6371], ["O", 0.8888, 0.7908, 0.8446], ["O", 0.4107, 0.8864, 0.7874], ["Al", 0.5561, 0.6162, 0.7593], ["O", 0.1831, 0.4828, 0.341], ["O", 0.7618, 0.9954, 0.4893], ["O", 0.0628, 0.5562, 0.544], ["O", 0.304, 0.987, 0.6634], ["O", 0.0171, 0.2277, 0.2915], ["Al", 0.3626, 0.8801, 0.8582], ["Al", 0.5679, 0.3653, 0.7433], ["Si", 0.0536, 0.0847, 0.7834], ["O", 0.4343, 0.4145, 0.7691], ["O", 0.9124, 0.3681, 0.3367], ["O", 0.7118, 0.3313, 0.7277], ["Si", 0.5182, 0.0417, 0.7639], ["Al", 0.9515, 0.588, 0.5919], ["O", 0.9224, 0.7978, 0.7249], ["O", 0.3258, 0.6456, 0.5686], ["O", 0.1777, 0.5948, 0.8141], ["O", 0.6334, 0.1364, 0.5015], ["Al", 0.1883, 0.8892, 0.3286], ["Al", 0.4638, 0.1874, 0.8378], ["O", 0.1726, 0.3791, 0.5521], ["O", 0.7027, 0.873, 0.8821], ["O", 0.4972, 0.8584, 0.5167], ["O", 0.9848, 0.6698, 0.7975], ["O", 0.55, 0.7195, 0.7028], ["O", 0.5347, 0.4929, 0.4019], ["O", 0.958, 0.9935, 0.2478], ["O", 0.1919, 0.8344, 0.8698], ["O", 0.7832, 0.7087, 0.3671], ["O", 0.0794, 0.7175, 0.6365], ["O", 0.913, 0.4045, 0.8161], ["O", 0.6473, 0.2068, 0.3194], ["Si", 0.7598, 0.3228, 0.3585], ["Si", 0.1615, 0.2763, 0.4282], ["Al", 0.9063, 0.7625, 0.4931], ["O", 0.5822, 0.3333, 0.4687], ["O", 0.8995, 0.9789, 0.3448], ["O", 0.588, 0.7976, 0.6014], ["O", 0.7998, 0.5182, 0.8857], ["Al", 0.709, 0.4871, 0.5162], ["Si", 0.2246, 0.5529, 0.3981], ["O", 0.0948, 0.5545, 0.426], ["Si", 0.9079, 0.8647, 0.3795], ["Al", 0.7577, 0.2912, 0.7871], ["O", 0.5012, 0.93, 0.3284], ["O", 0.6367, 0.3356, 0.8226], ["Si", 0.1641, 0.0181, 0.5336], ["Al", 0.1681, 0.8876, 0.433], ["O", 0.9098, 0.0296, 0.8177], ["Si", 0.9054, 0.0599, 0.2913], ["O", 0.3861, 0.4116, 0.6065], ["O", 0.1686, 0.7366, 0.3062], ["O", 0.5149, 0.9716, 0.7059], ["O", 0.0188, 0.5202, 0.7282], ["Al", 0.4355, 0.3581, 0.4451], ["Si", 0.7967, 0.8726, 0.8354], ["Al", 0.0723, 0.84, 0.8322], ["O", 0.11, 0.4868, 0.6311], ["O", 0.9871, 0.9355, 0.5272], ["O", 0.8372, 0.4503, 0.6271], ["Si", 0.6137, 0.0588, 0.2926], ["O", 0.8273, 0.4192, 0.4907], ["O", 0.4719, 0.0567, 0.8677], ["O", 0.2003, 0.1571, 0.2065], ["O", 0.866, 0.6406, 0.5455], ["O", 0.0366, 0.2457, 0.3876], ["O", 0.7534, 0.6109, 0.4613], ["O", 0.2904, 0.717, 0.6944], ["O", 0.0701, 0.1863, 0.4763], ["O", 0.3626, 0.7069, 0.3928], ["O", 0.2804, 0.2373, 0.414], ["Al", 0.125, 0.6044, 0.6775], ["Si", 0.461, 0.0114, 0.6516], ["Al", 0.6973, 0.3284, 0.6602], ["O", 0.901, 0.8866, 0.441], ["O", 0.0525, 0.945, 0.6447], ["H", 0.0325, 0.8367, 0.1789], ["H", 0.5643, 0.0172, 0.2086], ["H", 0.1486, 0.7098, 0.2711], ["H", 0.3007, 0.1997, 0.2056], ["H", 0.6907, 0.4141, 0.8482], ["H", 0.8774, 0.5044, 0.8764], ["H", 0.6009, 0.8152, 0.8816], ["H", 0.832, 0.6172, 0.8816]]}, "definitions": "The barrier for holes is the channel's valence edge less the insulator's, and that for electrons is the insulator's conduction edge less the channel's. By our own rule, the glass's valence edge passes over one filled level for every 20 anions, which in oxides usually puts it 0.2 to 0.7 eV under the highest, and with nitrogen can put it further. Its conduction edge passes over up to as many empty levels that are spread over fewer than ten atoms.", "run_times": ["r²SCAN and HSE06 on the channel in our DFT code, 2 runs (3 to 12 atoms): 8 to 30 s each on 16 vCPUs (AMD EPYC, Intel Xeon).", "melt, quench and vibrations of the glass with PET-MAD, 6 runs (112 atoms): 2,626 to 3,510 s each on 4 vCPUs (AMD EPYC).", "r²SCAN relaxation of the glass in our DFT code, 6 runs (112 atoms): 91 to 248 s each on 16 vCPUs (AMD EPYC, Intel Xeon).", "levels of the glass in our DFT code, once with HSE06 and twice with dielectric-dependent PBE0, 6 runs (112 atoms): 170 to 353 s each on 16 vCPUs (AMD EPYC, Intel Xeon).", "melt and quench of the film with PET-MAD, 16 runs (138 atoms): 815 to 1,371 s each on 4 vCPUs (Intel Xeon).", "relaxation of the sheet on the film with PET-MAD and D3, 16 runs (174 atoms): 247 to 867 s each on 4 vCPUs (AMD EPYC, Intel Xeon).", "r²SCAN+rVV10 relaxation of the stack in our DFT code, 16 runs (174 atoms): 50 to 108 s each on 16 vCPUs (AMD EPYC, Intel Xeon)."]}